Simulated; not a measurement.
{"material": "amorphous C₅₁Si₄₀N₉ at 2.881 g/cm³", "nominal_atomic_percent": {"C": 51.0, "N": 9.0, "Si": 40.0}, "how_its_cells_were_made": "Learned potentials (NEPs) cooled 6 melts of about 100 atoms (starting temperature 4100 to 4700 K) at 9.7 to 37 K/ps, at the stated density. Of several coolings of each, the amorphous one of lowest energy was annealed by the learned potential PET-MAD. The amorphous ones were 6 from NEP89. VASP, in r²SCAN+rVV10 without spin, then relaxed each glass's atoms at 0 K. Springs hindered gas molecules from forming while it was hot. The density is an input. So fast a quench leaves far more dangling bonds than a real film has, and the composition may really crystallise or unmix.", "cell": "Number 2 of 6. One cell's values scatter about the glass's.", "atoms_in_the_cell": {"C": 51, "N": 10, "Si": 40}, "structure": {"method": "A learned potential's quench, last relaxed in r²SCAN+rVV10 by our DFT code.", "cubic_cell_side_angstrom": 10.264, "positions_angstrom": {"C": [[8.78, 7.48, 2.55], [0.04, 10.25, 10.2], [9.85, 5.44, 2.27], [0.65, 6.42, 2.59], [7.68, 7.55, 6.9], [2.24, 10.16, 1.9], [1.19, 2.61, 1.88], [9.56, 2.71, 8.68], [3.28, 4.66, 3.14], [1.82, 3.84, 6.97], [6.09, 5.94, 1.62], [2.55, 1.98, 4.57], [5.05, 9.87, 1.53], [6.84, 2.07, 7.89], [0.47, 4.14, 4.33], [4.35, 6.38, 7.06], [4.77, 0.55, 5.78], [8.88, 0.57, 10.25], [6.05, 9.52, 8.44], [8.97, 10.15, 7.52], [4.98, 7.09, 4.5], [6.31, 7.62, 6.42], [4.97, 4.78, 9.84], [2.07, 6.34, 5.43], [1.26, 5.11, 9.62], [5.45, 4.81, 0.85], [7.45, 9.53, 4.9], [2.42, 9.11, 4.52], [3.88, 7.93, 7.02], [8.58, 2.61, 2.83], [5.58, 9.09, 0.55], [7.3, 5.34, 2.31], [7.62, 8.28, 2.52], [8.02, 7.8, 9.71], [6.78, 2.32, 0.33], [10.24, 7.81, 2.69], [7.39, 0.58, 4.57], [0.06, 0.4, 3.74], [2.12, 5.07, 0.42], [5.11, 9.55, 9.49], [3.93, 2.39, 0.77], [9.53, 2.44, 5.86], [5.49, 6.47, 5.85], [9.34, 2.16, 9.91], [3.68, 9.99, 9.37], [6.39, 2.32, 9.23], [1.98, 0.12, 7.23], [0.99, 7.9, 7.96], [8.59, 6.02, 2.32], [5.6, 2.72, 3.33], [5.1, 9.72, 2.99]], "N": [[3.37, 7.4, 2.23], [4.02, 2.33, 7.96], [6.9, 5.02, 7.63], [7.63, 4.39, 4.98], [4.95, 3.64, 5.82], [9.67, 5.57, 6.68], [1.82, 2.18, 9.34], [8.96, 6.7, 9.24], [10.03, 8.18, 5.47], [1.31, 7.76, 0.32]], "Si": [[6.33, 8.48, 3.76], [2.9, 5.17, 6.59], [0.76, 1.71, 0.32], [7.23, 3.78, 3.39], [2.71, 3.63, 1.48], [10.13, 3.62, 2.67], [7.98, 9.7, 9.06], [4.65, 2.98, 9.39], [2.86, 0.4, 5.54], [1.03, 3.56, 8.55], [3.28, 7.71, 5.28], [4.05, 3.29, 4.26], [1.65, 5.44, 3.9], [8.25, 1.82, 1.17], [9.31, 4.28, 5.52], [5.5, 2.97, 1.51], [2.06, 6.66, 1.36], [6.82, 7.7, 0.97], [0.47, 6.85, 9.37], [0.39, 9.74, 8.13], [6.31, 4.79, 6.0], [5.66, 0.93, 4.05], [2.87, 1.18, 8.4], [0.54, 6.95, 6.37], [3.31, 9.05, 2.92], [5.52, 5.83, 8.47], [2.68, 8.79, 8.05], [6.62, 7.76, 8.48], [0.74, 9.11, 1.23], [8.65, 1.78, 7.37], [9.0, 1.47, 4.3], [8.64, 8.91, 6.17], [1.15, 2.91, 5.54], [8.36, 6.04, 7.69], [0.52, 8.99, 4.15], [5.33, 9.21, 6.71], [4.47, 6.2, 2.9], [5.26, 2.11, 6.8], [3.6, 0.53, 0.81], [1.53, 1.23, 3.09]]}}, "density": {"method": "It's an input.", "g_per_cm3": 2.88}, "pressure": {"method": "The static pressure at that density, in r²SCAN+rVV10 by our DFT code.", "known_error": "It was within 1.5 GPa of VASP's in 19 films. It depends on the quench, and isn't a prediction of a deposited film's stress.", "gpa": 0.4}, "thermal_conductivity": {"method": "Calculated by the harmonic theory of Allen and Feldman, in r²SCAN+rVV10 without spin, by our plane-wave PAW DFT code. That relaxed the cell's atoms again at its volume, to 0.003 eV/Å, and found its force constants by perturbation theory, at 500 eV and the k-point (¼, ¼, ¼). They were interpolated to 4×4×4 wavevectors. The long-ranged forces of the Born charges are left out in this cell, where the filled and empty levels at that k-point, which may be a defect's, lie within 0.5 eV, and the levels there are smeared by 0.05 eV. A mode's diffusivity sums its couplings to the others by the heat flux, and we gave that sum's delta function a Gaussian's standard deviation of 1.9 meV, which is four spacings of the lower half of the modes. The modes have Bose–Einstein statistics, and the structure is frozen at every temperature. Anharmonicity, the long free paths of sound waves, any electrons' heat and a film's interfaces are left out.", "known_error": "It failed its check, and can read far too low. For 17 films of silicon nitride, silicon and carbon at room temperature, it gave a median 0.7 of the measured value, and 0.4 to 1.0 for eight in ten. It told them apart no better than one constant does. Hydrogenated silicon came out at a third of the measured value, and a bulk diamond-like carbon at under a tenth. Three carbon films read 0.8 to 1.5 at room temperature, and 0.4 to 0.9 at 100 K.", "cautions": ["Some of these results are doubtful; see the notes after them."], "at_300_k_w_per_m_k": 1.37, "along_x_y_and_z_at_300_k_w_per_m_k": [1.44, 1.34, 1.32], "by_temperature_w_per_m_k": {"100 K": 0.516, "150 K": 0.845, "200 K": 1.08, "250 K": 1.25, "300 K": 1.37, "400 K": 1.51, "500 K": 1.59, "600 K": 1.64}, "notes_on_the_results": {"cautions": ["In this cell, halving or doubling the Gaussian changes the value at 300 K by 11%.", "In this cell, halving or doubling the Gaussian changes the value at 100 K by 25%."]}}, "run_times": ["r²SCAN+rVV10 relaxation, perturbation theory and Allen–Feldman sums in our DFT code (101 atoms): 446 s on 16 vCPUs (AMD EPYC)."]}